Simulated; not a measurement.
{"material": "amorphous C₅₆B₄₄ at 2.977 g/cm³", "nominal_atomic_percent": {"B": 44.0, "C": 56.0}, "how_its_cells_were_made": "Learned potentials (NEPs) cooled 6 melts of about 100 atoms (starting temperature 4000 to 4400 K) at 8.8 to 150 K/ps, at the stated density. Of several coolings of each, the amorphous one of lowest energy was annealed by the learned potential PET-MAD. The amorphous ones were 6 from NEP89. VASP, in r²SCAN+rVV10 without spin, then relaxed each glass's atoms at 0 K. Springs hindered gas molecules from forming while it was hot. The density is an input. So fast a quench leaves far more dangling bonds than a real film has, and the composition may really crystallise or unmix.", "cell": "Number 6 of 6. One cell's values scatter about the glass's.", "atoms_in_the_cell": {"B": 44, "C": 56}, "structure": {"method": "A learned potential's quench, last relaxed in r²SCAN+rVV10 by our DFT code.", "cubic_cell_side_angstrom": 8.62, "positions_angstrom": {"B": [[7.75, 1.78, 5.21], [0.05, 0.38, 6.98], [7.07, 6.99, 4.05], [7.44, 8.47, 8.01], [5.33, 7.42, 1.03], [0.43, 7.47, 7.94], [2.11, 1.37, 5.95], [6.38, 2.81, 0.78], [6.11, 5.14, 8.29], [0.97, 1.62, 3.71], [1.98, 7.55, 1.69], [7.86, 2.85, 0.01], [4.16, 2.47, 7.44], [2.43, 6.08, 3.49], [6.11, 4.09, 3.74], [3.34, 0.06, 3.96], [6.48, 7.03, 5.92], [4.14, 4.11, 3.08], [8.3, 2.6, 6.79], [2.85, 5.51, 5.18], [3.54, 6.3, 1.29], [3.91, 8.43, 8.39], [1.76, 2.69, 7.89], [8.6, 7.89, 3.46], [7.86, 7.29, 0.7], [1.63, 2.92, 1.66], [4.01, 8.55, 6.14], [4.76, 1.64, 1.67], [0.58, 5.21, 0.92], [7.8, 3.14, 1.71], [4.18, 5.8, 7.49], [0.32, 8.07, 1.9], [4.63, 7.71, 2.98], [5.58, 6.65, 8.14], [6.46, 2.39, 6.2], [4.79, 4.29, 5.83], [6.58, 0.77, 1.88], [6.43, 5.06, 1.74], [2.39, 3.69, 5.03], [0.09, 6.26, 4.11], [1.79, 0.55, 1.63], [1.7, 0.02, 7.53], [1.24, 5.89, 5.92], [6.96, 1.62, 7.9]], "C": [[6.24, 1.74, 4.71], [7.56, 5.79, 5.1], [0.33, 0.97, 1.12], [3.31, 1.68, 3.62], [5.0, 0.24, 7.29], [5.33, 5.14, 3.03], [2.89, 1.92, 8.53], [8.31, 3.88, 4.21], [3.88, 3.02, 5.95], [0.41, 2.33, 0.92], [3.22, 4.72, 8.13], [5.51, 1.65, 7.35], [0.05, 2.61, 4.33], [3.94, 2.45, 0.65], [5.93, 0.38, 4.75], [0.99, 1.73, 6.94], [8.18, 3.94, 7.55], [0.35, 6.18, 7.12], [4.68, 8.25, 4.76], [1.67, 4.85, 2.94], [0.75, 0.25, 4.43], [0.6, 4.9, 8.01], [4.22, 5.78, 5.85], [7.7, 0.24, 0.98], [1.92, 4.21, 7.54], [2.09, 1.77, 2.64], [8.27, 0.32, 5.47], [3.1, 4.88, 0.97], [6.3, 3.95, 6.04], [7.65, 5.91, 6.5], [2.03, 8.15, 4.8], [3.19, 7.05, 2.59], [7.02, 4.75, 7.13], [8.04, 4.66, 1.98], [4.42, 2.49, 2.99], [3.03, 2.24, 5.07], [6.72, 2.19, 2.35], [6.55, 6.43, 0.85], [7.1, 4.43, 4.82], [5.85, 2.58, 3.56], [4.18, 3.85, 0.54], [5.21, 0.09, 1.87], [2.83, 4.5, 3.81], [5.61, 4.08, 0.63], [0.22, 4.9, 3.3], [1.66, 6.71, 4.7], [2.54, 8.49, 6.21], [0.79, 6.84, 0.91], [1.82, 4.5, 6.08], [7.05, 8.22, 5.05], [1.84, 4.44, 1.56], [5.54, 6.51, 3.63], [2.6, 0.51, 0.12], [5.12, 6.74, 5.14], [6.15, 7.84, 7.37], [4.12, 6.99, 0.05]]}}, "density": {"method": "It's an input.", "g_per_cm3": 2.98}, "pressure": {"method": "The static pressure at that density, in r²SCAN+rVV10 by our DFT code.", "known_error": "It was within 1.5 GPa of VASP's in 19 films. It depends on the quench, and isn't a prediction of a deposited film's stress.", "caution": "Some of these results are doubtful; see the notes after them.", "gpa": 25.5, "notes_on_the_results": {"caution": ["At this density the quenched network is strongly compressed, so the values below aren't those of a film that is free of stress."]}}, "thermal_conductivity": {"method": "Calculated by the harmonic theory of Allen and Feldman, in r²SCAN+rVV10 without spin, by our plane-wave PAW DFT code. That relaxed the cell's atoms again at its volume, to 0.003 eV/Å, and found its force constants by perturbation theory, at 500 eV and the k-point (¼, ¼, ¼). They were interpolated to 4×4×4 wavevectors, with the long-ranged forces of the Born charges. A mode's diffusivity sums its couplings to the others by the heat flux, and we gave that sum's delta function a Gaussian's standard deviation of 2.6 meV, which is four spacings of the lower half of the modes. The modes have Bose–Einstein statistics, and the structure is frozen at every temperature. Anharmonicity, the long free paths of sound waves, any electrons' heat and a film's interfaces are left out.", "known_error": "It failed its check, and can read far too low. For 17 films of silicon nitride, silicon and carbon at room temperature, it gave a median 0.7 of the measured value, and 0.4 to 1.0 for eight in ten. It told them apart no better than one constant does. Hydrogenated silicon came out at a third of the measured value, and a bulk diamond-like carbon at under a tenth. Three carbon films read 0.8 to 1.5 at room temperature, and 0.4 to 0.9 at 100 K.", "cautions": ["Some of these results are doubtful; see the notes after them."], "at_300_k_w_per_m_k": 2.11, "along_x_y_and_z_at_300_k_w_per_m_k": [2.13, 2.37, 1.82], "by_temperature_w_per_m_k": {"100 K": 0.497, "150 K": 0.945, "200 K": 1.39, "250 K": 1.78, "300 K": 2.11, "400 K": 2.59, "500 K": 2.89, "600 K": 3.09}, "notes_on_the_results": {"cautions": ["In this cell, halving or doubling the Gaussian changes the value at 300 K by 11%.", "In this cell, halving or doubling the Gaussian changes the value at 100 K by 36%."]}}, "dielectric_response": {"method": "Perturbation theory in r²SCAN+rVV10 by our DFT code, on a shifted 2×2×2 mesh, with the ions' part from the harmonic modes at Γ. One soft mode can dominate that part in a cell.", "known_error": "These weren't checked against measurements, and defect levels in a quenched cell's gap can inflate them. In 16 cells the electronic constant was a median 7% above that of a method in VASP, and the static one 11%.", "electronic_dielectric_constant": 14.3, "static_dielectric_constant": 18.3, "mean_born_charges_e": {"B": 1.03, "C": -0.81}}, "run_times": ["r²SCAN+rVV10 relaxation, perturbation theory with a field and Allen–Feldman sums in our DFT code (100 atoms): 342 s on 16 vCPUs (AMD EPYC)."]}